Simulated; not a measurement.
{"formula": "GdAuPb", "space_group": "F-43m", "property": "Mössbauer parameters", "of": {"nucleus": "155Gd"}, "method": {"name": "r²SCAN", "program": "dft", "known_error": "In our tests its isomer shifts missed 17 measured ones by 0.02 mm/s on average, of a range of 0.7."}, "notes": ["The parameters are for atoms at rest. Velocities are for the γ ray of 86.5 keV. The coupling is eQVzz, for the ground level's tabulated quadrupole moment Q of +1270 mb (Stone, IAEA, INDC(NDS)-0833, 2021).", "The isomer shift is against a source in SmPd₃, from the density at the nucleus by a straight line that is fitted to the measured shifts of 17 sites. Thirteen of those sites are in closely related silicides, and none is in an oxide. In our tests on three metals, Vzz was 0.4 to 1.6 times the measured one.", "Spin–orbit coupling is left out, which can move the gradients at and beside Gd, Au and Pb. In our tests it moved some heavy elements' by next to nothing, and Bi's in Bi₂Se₃ by over half.", "The gradients are those of the magnetic state, whose order, uneven filling of the orbitals or slight distortion can give a site a gradient or an asymmetry that the structure's symmetry forbids.", "The remaining notes are on the crystal's structure and ground state.", "r²SCAN can choose the wrong magnetic order in a metal."], "structure": {"cell": {"a": 6.841}, "sites": [["Gd", "4a", 0, 0, 0], ["Au", "4c", 0.25, 0.25, 0.25], ["Pb", "4b", 0.5, 0.5, 0.5]], "relaxed_in": "r²SCAN", "starting_structure": "a measured one from the Crystallography Open Database"}, "values": {"sites": {"Gd": {"isomer_shift_mm_per_s": 0.46, "quadrupole_coupling_mm_per_s": -0.04, "Vzz_1e21_V_per_m2": -0.093, "asymmetry": 0, "Vzz_axis": "along ⟨111⟩ (towards a neighbouring Au)"}}}, "ground_state": {"method": "r²SCAN", "program": "dft", "energy_above_hull_meV_per_atom": 0, "magnetic_order": "antiferromagnetic"}, "notes_on_the_results": {"notes": ["No hyperfine field is given, since in our tests at Eu and Gd its contact part was 3 to 8 times the whole measured field.", "The structure's symmetry would allow no gradient at Gd, but the magnetic order, or a distortion too slight to be shown, breaks that symmetry.", "The remaining notes are on the crystal's structure and ground state.", "Spin–orbit coupling takes the ground state's density of states at the Fermi level from 0.02 to 0.06 per eV per atom."]}, "run_times": {"this_property": ["r²SCAN single point with electric field gradients, 2 runs (6 atoms, spin-polarised): 32 s (1,323 k-points) and 57 s (2,916 k-points) on 16 vCPUs (AMD EPYC)."]}}